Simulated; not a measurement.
{"formula": "LaZrIn2", "space_group": "Pmmm", "property": "a calculation that gave no result", "of": {"calculation": "a calculation of field gradients", "settings": {"element": "In", "spin_orbit": false}}, "method": {"name": "a calculation of field gradients, for the crystal as relaxed in r²SCAN", "program": "dft"}, "caution": "The crystal's structure or ground state is in some doubt; see the notes after the results.", "structure": {"cell": {"a": 3.281, "b": 4.438, "c": 7.138}, "sites": [["La", "1a", 0, 0, 0], ["Zr", "1c", 0, 0, 0.5], ["In", "2t", 0.5, 0.5, 0.2872]], "relaxed_in": "r²SCAN", "starting_structure": "a calculated one from the Alexandria database"}, "ground_state": {"method": "r²SCAN", "program": "dft", "energy_above_hull_meV_per_atom": 72, "magnetic_order": "ferrimagnetic"}, "notes_on_the_results": {"notes": ["The electrons settled in another state when they were calculated again.", "The remaining notes are on the crystal's structure and ground state.", "DFT often gives a metal weak moments that the real one lacks, so this one's may not be real."]}, "run_times": {"this_calculation": ["r²SCAN single point with electric field gradients (8 atoms, 2,028 k-points, spin-polarised): 13 min on 32 vCPUs (Intel Xeon).", "r²SCAN single point with electric field gradients, 2 runs (8 atoms, 1,008 k-points, spin-polarised): 6.2 to 11 min each on 16 vCPUs (Intel Xeon).", "Together these used 11 vCPU-hours."]}}